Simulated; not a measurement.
{"formula": "Li2NpSe3", "space_group": "Cmmm", "property": "magnetic ground state among collinear orders", "method": {"name": "r²SCAN", "program": "dft", "known_error": "On compounds of Ce, Yb and the actinides in our tests, it told rightly whether a magnet has a net moment or is an antiferromagnet in 29 of 41, and gave moments to 30 of 43 that have no magnetic order."}, "notes": ["The moments are spins alone, and a site's is that within a sphere whose radius is about 0.4 of its atom's shortest bond.", "A label such as Se2 counts that element's sites, in the structure's order.", "The values with spin–orbit coupling rest on a further run, with no atom moved and the spins started along c. All the others leave it out. A small change in an actinide's spin doesn't show that the coupling matters little.", "A partly filled 5f shell has several states in r²SCAN, and a calculation can end in one that is up to 0.1 eV per atom above the lowest, with another gap and another ranking of the magnetic orders.", "The moments on neptunium are the spins alone, without the orbital moment, which opposes the spin and is usually as large or larger. The real moments on neptunium, and their order, may be quite different, or they may vanish.", "r²SCAN puts the filled 5f levels of neptunium too high and the empty ones too low, so the real gap may be much wider than r²SCAN's."], "caution": "Some of these results are doubtful; see the notes after them.", "structure": {"cell": {"a": 5.666, "b": 12.508, "c": 4.189}, "sites": [["Li", "4i", 0, 0.1388, 0], ["Np", "2c", 0.5, 0, 0.5], ["Se", "2d", 0, 0, 0.5], ["Se", "4i", 0, 0.3502, 0]], "relaxed_in": "r²SCAN", "starting_structure": "a calculated one, made by putting other elements into a structure from the Materials Project or the Crystallography Open Database and relaxing it with the learned potential PET-OMat"}, "values": {"magnetic_order": "antiferromagnetic", "kind_of_order_is_decided_in_this_method": true, "net_moment_μB_per_formula_unit": 0.0, "site_moments_μB": {"Np": [3.04, -3.04], "Se2": [0.07, -0.07]}, "with_spin_orbit": {"sizes_of_spin_moments_μB": {"Np": 2.88}}, "without_it_on_the_same_k_points": {"sizes_of_spin_moments_μB": {"Np": 3.04}}}, "ground_state": {"method": "r²SCAN", "program": "dft", "energy_above_hull_meV_per_atom": 14}, "notes_on_the_results": {"notes": ["By their coarse meshes of k-points, the list's energies can be several meV off.", "The crystal lies 14 meV per atom above another structure of this formula, one from Alexandria in space group Fddd.", "Spins are parallel out to 4.19 Å, and opposed in all of the Np–Np pairs at 5.67 Å and in half at 6.87 Å. The spins form alternating (110) layers, 5.2 Å apart. The pairs that Se bridges at over 140° are Np–Se–Np at 5.67 Å (180°), all opposed.", "This is the lowest state found from six collinear starts. The list's distances and energies, per Np, are from rougher runs with fewer k-points, on the structure relaxed from parallel spins. With the two compared states relaxed and with the full k-points, this state lies 204 meV per Np below parallel spins. The list leaves out further states, from +26 up. In the list, the states at −1.6 and 0 are metals.", "Parallel spins stay a metal, where this order has a gap. They may have missed a filling of the orbitals that would give them one too, so the difference between the two may not be a coupling of the spins."]}}